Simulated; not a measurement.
{"formula": "RbLi2Br2Cl", "space_group": "Cmcm", "property": "relaxed structure and formation energy", "method": {"name": "r²SCAN+rVV10", "program": "dft"}, "notes": ["A learned potential took the relaxation's first steps, and DFT finished it. No distortion of lower symmetry was looked for, except any that an order of spins or orbitals brings, so the crystal may be unstable against one.", "The hull is built from a list of measured and predicted phases of these elements, in the same method. Most of those were relaxed by a learned potential and then loosely by DFT, which in a few left the potential's cell as it was.", "The formation energy is relative to bcc Rb, bcc Li, solid Br₂ and Cl₂ molecules.", "Our list of phases has no other structure of this formula, so none was compared.", "The gap of a halide in r²SCAN+rVV10 is typically 25 to 35% too narrow, by our tests."], "structure": {"cell": {"a": 9.681, "b": 11.465, "c": 5.817}, "sites": [["Rb", "4c", 0, 0.1758, 0.25], ["Li", "8e", 0.3452, 0, 0], ["Br", "8g", 0.2075, 0.8756, 0.25], ["Cl", "4c", 0, 0.5969, 0.25]], "relaxed_in": "r²SCAN+rVV10", "before_relaxation": {"source": "a calculated one from the Alexandria database", "space_group": "Cmcm", "cell": {"a": 9.845, "b": 12.439, "c": 5.901}, "sites": [["Rb", "4c", 0, 0.1868, 0.25], ["Li", "8e", 0.3454, 0, 0], ["Br", "8g", 0.2129, 0.8795, 0.25], ["Cl", "4c", 0, 0.5902, 0.25]]}}, "values": {"formation_energy_eV_per_atom": -1.911, "energy_above_hull_meV_per_atom": 40, "cohesive_energy_eV_per_atom": 3.3, "band_gap_eV": 5.19, "gap_is_direct": false, "least_direct_gap_eV": 5.27, "density_g_per_cm3": 3.03, "volume_Å3_per_atom": 26.9, "magnetic_order": "none", "dimensions_of_bonding": 3, "is_polar": false, "nearest_neighbours_Å": {"Li–Cl": 2.37, "Li–Br": 2.43, "Rb–Br": 3.58}, "neighbours": {"Rb": "8 Br (4 at 3.58, 2 at 3.64 and 2 at 3.98 Å) and 2 Cl at 3.91 Å", "Li": "2 Cl at 2.37 Å and 2 Br at 2.43 Å [LiCl₂Br₂ tetrahedron, angles 101 to 116°]", "Br": "2 Li at 2.43 Å (73° apart) and 4 Rb (2 at 3.58, 1 at 3.64 and 1 at 3.98 Å)", "Cl": "4 Li at 2.37 Å and 2 Rb at 3.91 Å"}, "shortest_distances_of_other_pairs_Å": {"Li–Li": 2.91}, "lowest_mixture_of_other_formulas": [{"formula": "Rb2LiBr3", "space_group": "Pnma", "share_of_atoms": 0.5, "formation_energy_eV_per_atom": -1.908, "structure_is_from": "Alexandria"}, {"formula": "LiCl", "space_group": "Fm-3m", "share_of_atoms": 0.333, "formation_energy_eV_per_atom": -2.126, "structure_is_from": "the Materials Project"}, {"formula": "LiBr", "space_group": "Fm-3m", "share_of_atoms": 0.167, "formation_energy_eV_per_atom": -1.736, "structure_is_from": "the Materials Project"}], "energy_above_that_mixture_meV_per_atom": 40}, "notes_on_the_results": {"notes": ["Through its 2 Br and 2 Cl, Li shares edges with 3 Li, and corners with 2 Li (Li–Cl–Li 124°). That count leaves out Rb.", "No moments survive from a start with parallel spins.", "The band gap is indirect, from the zone-boundary point k = (0, 1, 0) to Γ. The least direct gap lies at Γ. Here k is in the reciprocal axes of the conventional cell."], "on_the_method": {"known_error": "On compounds with a large volume per atom in our tests, it missed measured formation enthalpies by 0.06 eV per atom and volumes by 1.7% on average. Its competing phases and elements may have used any of our builds. Put on one zero, their energies agreed within 0.13 meV per atom in nine of ten, but about one magnetic run in fifty ended in another state."}}, "run_times": {"relaxation_and_ground_state": ["The learned potential PET-MAD, first guess at the structure, which DFT may not use (12 atoms): 9 s on 4 vCPUs (Intel Xeon).", "r²SCAN+rVV10 single point, 2 runs (12 atoms): 14 s (32 k-points, spin-polarised) and 18 s (120 k-points) on 4 vCPUs (Intel Xeon).", "r²SCAN+rVV10 relaxation (12 atoms, 32 k-points, 6 steps): 13 s on 4 vCPUs (Intel Xeon).", "r²SCAN+rVV10 single point with band energies (12 atoms, 32 k-points, bands at 55 k-points): 15 s on 16 vCPUs (Intel Xeon).", "r²SCAN+rVV10 single point with band energies, 2 runs (12 atoms, 32 k-points): 14 s (bands at 15 k-points) and 16 s (bands at 23 k-points) on 4 vCPUs (Intel Xeon).", "Together these used 9.6 vCPU-minutes."]}}